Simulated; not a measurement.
{"formula": "BaMgPF", "space_group": "P4/nmm", "property": "refractive index and optical absorption", "method": {"name": "r²SCAN by independent particles, moved to HSE06's gap, without excitons, local fields, phonons or spin–orbit coupling", "program": "dft", "known_error": "In our tests on 54 crystals with direct gaps over 1.2 eV, it missed the refractive index measured below the gap by 3% on average, while Abbe numbers were about a quarter too high, and absorption near the edge was often only half the measured."}, "notes": ["The onsets share the error of HSE06's gap. In our tests on 150 semiconductors to which it gave 1 to 4 eV, HSE06 missed the measured gap by 0.3 eV on average, and was up to about 1 eV too narrow in ionic ones.", "The remaining notes are on the crystal's structure and ground state.", "The gap in r²SCAN is typically 20 to 30% too narrow, by our tests."], "values": {"refractive_index_at_long_wavelengths": 2.32, "electronic_permittivity": 5.4, "refractive_index_at_589_nm": 2.49, "refractive_index_at_589_nm_by_polarisation": {"across c": 2.52, "along c": 2.43}, "birefringence_at_long_wavelengths": 0.069, "birefringence_at_589_nm": 0.093, "abbe_number": null, "onset_of_direct_absorption_at_1_per_μm_eV": 3.14, "onset_above_band_gap_eV": 0.68, "onset_of_direct_absorption_at_10_per_μm_eV": 3.82, "direct_absorption_at_589_nm_per_μm": 0, "efficiency_of_an_ideal_solar_cell_0.5_μm_thick_by_direct_absorption_percent": 3.3}, "structure": {"origin_choice": 2, "cell": {"a": 4.319, "c": 9.518}, "sites": [["Ba", "2c", 0.25, 0.25, 0.3404], ["Mg", "2a", 0.75, 0.25, 0], ["P", "2c", 0.25, 0.25, 0.8478], ["F", "2b", 0.75, 0.25, 0.5]], "relaxed_in": "r²SCAN", "starting_structure": "a calculated one, made by putting other elements into a structure from the Materials Project or the Crystallography Open Database and relaxing it with the learned potential PET-OMat"}, "ground_state": {"method": "r²SCAN", "program": "dft", "energy_above_hull_meV_per_atom": 0, "magnetic_order": "none"}, "notes_on_the_results": {"notes": ["Every transition is moved up by 0.33 eV, which makes the least direct gap 2.46 eV, as in HSE06. That is also its band gap.", "The transition across r²SCAN's least direct gap, at Γ, is forbidden or nearly so: its Kane energy 2|p|²/m is under 0.01 eV. The first transition at that point whose mean Kane energy is 1 eV or more lies 1.23 eV higher.", "Direct absorption that is under 1 per μm, but can still matter in a thick piece, begins at the least direct gap of 2.46 eV.", "Some polarisation reaches 1 per μm at 3.08 eV, and at 3.31 eV all of them do, a spread of 0.24 eV. By axis, it is first reached at 3.08 eV across c and 3.31 eV along c.", "Up to 9 eV, the mean ε₂, smoothed, has a peak of 14 at 4.5 eV.", "The mean index rises by 0.1448 from 656 to 486 nm, for an Abbe number of 10.3, which doesn't count, since the crystal absorbs at or near those wavelengths.", "Sunlight (AM1.5G) offers 6.7 mA/cm² above the band gap of 2.46 eV, of which a film 500 nm thick on a mirror, with no reflection at its front, absorbs 1.7. With only the radiative loss of a perfect absorber with that gap, a film's efficiency would be 3.3%."]}, "run_times": {"this_property": ["HSE06 single point with band energies (8 atoms, 64 k-points, bands at 1 k-point): 12 s on 16 vCPUs (AMD EPYC).", "r²SCAN single point with independent-particle optics, 2 runs (8 atoms, 100 k-points): 9 s (1 k-point for the optics, 24 empty bands) and 76 s (44 empty bands) on 4 vCPUs (AMD EPYC).", "Together these used 8.9 vCPU-minutes."]}}